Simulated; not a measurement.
{"film": "amorphous As₂Se₃", "gas": "CO", "method": "Plane-wave PAW DFT in VASP 6.6.1, at Γ, in fixed periodic cells with one neutral molecule or atom of the gas. The learned potential PET-MAD-S 1.6, with D3, proposed the sites and paths, and chose the optimiser's steps. Any structure here was then relaxed on r²SCAN+rVV10's own forces, with a cutoff of 400 eV and VASP's standard PAW datasets for most non-metals. Those settings also gave the vibrations, and leave multiple bonds such as N₂'s about 1% too long. Energies are single points at those structures, with more accurate datasets and a cutoff of 600 eV, in r²SCAN+rVV10, rev-vdW-DF2, PBE0-D3(BJ) and r²SCAN. The last lacks long-range dispersion, and any of them may prefer another site or path than the first's. Spin is assumed to be absent. Energies have no zero-point or thermal term, unless they say so.", "cells": "The film is modelled by 6 periodic cells, with no surface, which were chosen from 10 for a low energy and a wide gap. First a learned NEP potential quenched them from the melt at a median of about 0.5 K/ps under 0.3 GPa, and the learned PET-MAD-S 1.6 annealed those. r²SCAN, in an earlier build of our DFT code, then aged each by keeping whichever of over 100 local disturbances lowered it, and r²SCAN+rVV10 relaxed it to zero stress. This case tried 5 of them, with their atoms relaxed again in VASP.", "check_against_measurements": "This case has no verdict of its own. r²SCAN+rVV10's medians, with zero-point energy, were compared with measurements by marks that were set beforehand. Plain, melt-quenched amorphous SiO₂ passes, against silica glass. For He, Ne, H₂, O₂, Ar and N₂ the barriers to diffusion are off by 0.11 eV (14%) on average, and the permeabilities, at 200 to 1,000 °C, by a factor of 5. With Kr too, the permeabilities' activation energies are off by 0.16 eV (19%). Ar's barriers are too high, and O₂'s and N₂'s too low. SiO₂ of ordinary density that was built by bond switching is too open: its permeabilities are about 30 times too high, and their activation energies just miss their mark of 25%. A looser set of four barriers to diffusion, whose real films may differ from these cells, is off by 44%, and misses its mark of 35%. He's in amorphous ZrSiO₄ is within 1%, and water's is too low by under 10% in SiO₂ and by about a quarter in porous SiCOH, but H₂'s in hydrogenated carbon is six times too high. Against membranes that probably have pores or defects, with no mark, the activation energies of He and H₂ in SiC:H are six to eight times too high, and in the most methylated SiCOH, He's is about 20% too high and CO₂'s a third of the measured one. So a deposited film may pass a gas far more easily than these cells do.", "known_errors": "These are of the barrier to permeation in r²SCAN+rVV10, with percentages of the values' mean size. A case's cells scatter by 0.42 eV (37%) on average, as a standard deviation, so a median of five is itself rough. In cells of 22 films, nearly all of light elements, eight k-points or single points in a second code (our DFT code) each moved it by under 0.01 eV (under 1%) on average. Relaxing at the final settings moved it by 0.02 eV (1%), mostly through one cell that fell by a fifth. In the learned potential, eight copies of the cell with one molecule lowered it by 0.04 eV (3%) on average, and by up to 0.12 eV, in the 20 that converged. A harder search from another seed gave the same value, to 0.03 eV, in 24 of 28 cells, a lower one in two, a higher one in one, and no path in one. ", "film_alone": {"atoms_in_a_cell": {"As": 42, "Se": 63}, "density_g_per_cm3": 4.41, "median_gap_at_Γ_eV": {"r²SCAN+rVV10": 1.4, "rev-vdW-DF2": 1.16, "PBE0-D3(BJ)": 2.58, "r²SCAN": 1.42}}, "definitions": "A cell's path is the lowest that was found on which the gas can go on without end, in any one direction, through the periodic film. A window is a narrow place between two voids, and a top is a maximum of the energy along a path. The barrier to permeation is the highest top's energy minus the free gas's, and is negative where the whole path lies below that. The barrier to diffusion is that top's energy minus the cell's lowest site's, for a gas that has come to equilibrium among the sites. The gas has to stay whole, with no new covalent bond, though it may bind to a metal's ion, and H₂O, NH₃, HF and H₂ to any cation. Nothing here includes pinholes, cracks, grain boundaries, pores wider than a cell or transport after a reaction, any of which can carry far more in a real film. The potential searched the windows, dropping any hop in which the gas reacts, and it alone shows that a path joins up. DFT converged those of its tops that could be the highest, and their rivals, and then relaxed to both sides of the highest. A ring is a loop of the film's bonds at that top. The gas is followed in straight lines from the top to the minima on both sides, and may cross the smallest ring well before or after the top, which counts only if that ring is still whole. A larger ring is also named if one was found around the gas at the top. A top's lowest vibration is taken for the one along the path, and is left out. The gas's vibrations are harmonic, with the film held. One whose force constant is negative or under 0.05 eV/Å² is listed as soft, and is raised to that wherever it's used. The film's strain energy is that of its atoms as they stand, with the gas taken away, minus the relaxed film's. Two of the film's atoms count as bonded up to 0.33 Å beyond their covalent radii's sum, but not a metal to a metal, Si or Ge, nor two cations that only share an edge. A bond is listed as broken or made only if their distance also changes by more than 0.5 Å.", "cells_with_a_value": 5, "doubts": ["Some of these results are doubtful; see the notes after them."], "median_barrier_to_permeation_eV": {"r²SCAN+rVV10": 0.84, "rev-vdW-DF2": 0.69, "PBE0-D3(BJ)": 0.73, "r²SCAN": 1.1}, "methods_with_dispersion_agree_on_that": {"on_the_sign": true, "spread_eV": 0.15, "as_a_percent_of_r²SCAN+rVV10's": 18}, "median_barrier_to_diffusion_eV": {"r²SCAN+rVV10": 0.95, "rev-vdW-DF2": 0.79, "PBE0-D3(BJ)": 0.91, "r²SCAN": 0.95}, "r²SCAN+rVV10's_medians_with_the_gas's_zero-point_energy_eV": {"permeation": 0.87, "diffusion": 0.95}, "rough_permeability": {"about": "By transition-state theory at each cell's highest top alone: (kT/h) × (q_top/q_gas) × exp(−E/kT) × L²/(3V) ÷ RT. E is the barrier to permeation with no zero-point energy, L the path's repeat and V the cell's volume. q_top is the partition function of the gas's vibrations there, less the lowest, and q_gas the free ideal gas's in a unit volume, both from the bottoms of their wells. Every method takes r²SCAN+rVV10's vibrations. For a dilute gas, the flux through a film is this times the difference in pressure, divided by the thickness. It leaves out other paths and tops, tunnelling, the film's own motion and any change in the film on heating. It's therefore uncertain by a power of ten at best, and by many where the barrier is high, the film is cold or the cells differ.", "median_log10_of_mol_per_m_s_Pa": {"25 °C": {"r²SCAN+rVV10": -30.2, "rev-vdW-DF2": -27.7, "PBE0-D3(BJ)": -28.2, "r²SCAN": -34.6}, "200 °C": {"r²SCAN+rVV10": -24.7, "rev-vdW-DF2": -23.1, "PBE0-D3(BJ)": -23.3, "r²SCAN": -27.5}, "400 °C": {"r²SCAN+rVV10": -21.7, "rev-vdW-DF2": -20.7, "PBE0-D3(BJ)": -20.7, "r²SCAN": -23.7}}, "r²SCAN+rVV10's_in_each_cell": {"25 °C": [-30.4, -30.5, -30.2, -27.3, -24.1], "200 °C": [-24.8, -24.7, -24.7, -22.9, -20.5], "400 °C": [-21.8, -21.7, -21.9, -20.6, -18.6]}}, "by_cell": {"cell 1": {"search": "The potential tried 93 windows and relaxed 123 hops among 170 sites, in 81,597 force calls. The path repeats after 14.0 Å. DFT was run at 4 of its 7 tops, and at 12 of rival paths.", "highest_top": {"energy_above_the_free_gas_eV": {"r²SCAN+rVV10": 0.86, "rev-vdW-DF2": 0.74, "PBE0-D3(BJ)": 0.73, "r²SCAN": 1.12}, "r²SCAN+rVV10": {"it_is": "a converged saddle", "zero-point_energy_above_the_free_gas's_eV": 0.03, "gas's_wavenumbers_per_cm": [120, 150, 170, 200, 2120], "gas's_bonds_Å": [1.141], "nearest_contacts_Å": "C···Se 3.00, C···Se 3.07, C···Se 3.15, O···As 3.17, O···Se 3.18, C···As 3.20", "gas's_Bader_charge": -0.1, "from_its_centre_to_the_untouched_film's_nearest_atom_Å": 2.23, "film's_largest_move_Å": "Se 2.30", "film's_strain_energy_eV": 0.73, "film's_bonds_changed": "none", "gas's_atoms_from_its_centre_Å": "O 0.36 0.01 -0.33; C -0.48 -0.02 0.44", "film's_atoms_within_4_Å_of_that_centre": "Se -1.28 -2.28 -1.37; Se 1.57 0.80 2.57; As 2.19 -1.46 1.81; Se 1.27 3.06 -0.37; Se -2.02 2.02 -1.72; Se -2.06 2.71 0.55; As -3.01 -1.98 0.32; Se 3.53 -0.06 -1.03; Se 0.47 -2.76 2.79"}}, "barrier_to_diffusion_eV": {"r²SCAN+rVV10": 0.96, "rev-vdW-DF2": 0.83, "PBE0-D3(BJ)": 0.9, "r²SCAN": 0.97}, "the_step_across_that_top_in_r²SCAN+rVV10": {"gas's_move_Å": 3.1, "film's_largest_move_Å": 0.9, "smallest_ring_found_that_the_gas_passes_through": "our search found none, but can miss a large one", "top_above_the_minima_on_its_two_sides,_at_the_relaxations'_settings_eV": [0.07, 0.25]}}, "cell 2": {"search": "The potential tried 71 windows and relaxed 106 hops among 164 sites, in 72,421 force calls. The path repeats after 14.6 Å. DFT was run at 5 of its 20 tops, and at 0 of rival paths.", "highest_top": {"energy_above_the_free_gas_eV": {"r²SCAN+rVV10": 0.88, "rev-vdW-DF2": 0.76, "PBE0-D3(BJ)": 0.74, "r²SCAN": 1.14}, "r²SCAN+rVV10": {"it_is": "a converged saddle", "zero-point_energy_above_the_free_gas's_eV": 0.03, "gas's_wavenumbers_per_cm": [100, 120, 150, 230, 2090], "gas's_bonds_Å": [1.144], "nearest_contacts_Å": "C···As 2.77, O···As 2.84, O···As 2.99, C···Se 3.00, O···Se 3.07, O···As 3.24", "gas's_Bader_charge": -0.11, "from_its_centre_to_the_untouched_film's_nearest_atom_Å": 2.24, "film's_largest_move_Å": "Se 0.92", "film's_strain_energy_eV": 0.68, "film's_bonds_changed": "none", "gas's_atoms_from_its_centre_Å": "O -0.40 -0.10 -0.26; C 0.54 0.13 0.35", "film's_atoms_within_4_Å_of_that_centre": "As -2.42 -1.34 1.31; Se 2.13 0.15 -2.19; As 2.62 -1.52 -0.44; As -2.06 2.03 1.04; Se -1.56 2.56 -1.27; As 0.36 -1.12 -3.24; Se 3.78 0.15 0.86"}}, "barrier_to_diffusion_eV": {"r²SCAN+rVV10": 1.04, "rev-vdW-DF2": 0.88, "PBE0-D3(BJ)": 0.96, "r²SCAN": 1.05}, "the_step_across_that_top_in_r²SCAN+rVV10": {"gas's_move_Å": 3.4, "film's_largest_move_Å": 0.8, "smallest_ring_found_that_the_gas_passes_through": "our search found none, but can miss a large one", "top_above_the_minima_on_its_two_sides,_at_the_relaxations'_settings_eV": [0.84, 0.05]}}, "cell 3": {"search": "The potential tried 87 windows and relaxed 104 hops among 117 sites, in 71,526 force calls. The path repeats after 14.6 Å. DFT was run at 5 of its 12 tops, and at 8 of rival paths.", "highest_top": {"energy_above_the_free_gas_eV": {"r²SCAN+rVV10": 0.84, "rev-vdW-DF2": 0.69, "PBE0-D3(BJ)": 0.76, "r²SCAN": 1.1}, "r²SCAN+rVV10": {"it_is": "a converged saddle", "zero-point_energy_above_the_free_gas's_eV": 0.04, "gas's_wavenumbers_per_cm": [130, 170, 190, 250, 2060], "gas's_bonds_Å": [1.148], "nearest_contacts_Å": "O···As 2.96, C···Se 3.03, C···Se 3.10, O···Se 3.11, C···Se 3.14, O···As 3.15", "gas's_Bader_charge": -0.13, "from_its_centre_to_the_untouched_film's_nearest_atom_Å": 1.31, "film's_largest_move_Å": "Se 2.04", "film's_strain_energy_eV": 0.75, "film's_bonds_changed": "none", "gas's_atoms_from_its_centre_Å": "O 0.29 -0.38 -0.12; C -0.38 0.51 0.16", "film's_atoms_within_4_Å_of_that_centre": "As -1.78 -2.48 -0.39; Se 2.20 1.46 -1.74; As 2.29 0.44 2.17; Se -1.23 1.52 -2.57; Se -2.77 -1.12 1.39; Se 0.12 0.83 3.20; As -1.02 -1.31 3.11; Se 0.20 3.73 0.24; As 0.54 3.18 -2.10"}}, "barrier_to_diffusion_eV": {"r²SCAN+rVV10": 0.95, "rev-vdW-DF2": 0.79, "PBE0-D3(BJ)": 0.95, "r²SCAN": 0.95}, "the_step_across_that_top_in_r²SCAN+rVV10": {"gas's_move_Å": 2.6, "film's_largest_move_Å": 2.1, "smallest_ring_found_that_the_gas_passes_through": "our search found none, but can miss a large one", "top_above_the_minima_on_its_two_sides,_at_the_relaxations'_settings_eV": [0.68, 0.01]}}, "cell 4": {"search": "The potential tried 73 windows and relaxed 112 hops among 176 sites, in 71,108 force calls. The path repeats after 14.6 Å. DFT was run at 8 of its 13 tops, and at 4 of rival paths.", "highest_top": {"energy_above_the_free_gas_eV": {"r²SCAN+rVV10": 0.67, "rev-vdW-DF2": 0.52, "PBE0-D3(BJ)": 0.63, "r²SCAN": 0.94}, "r²SCAN+rVV10": {"zero-point_energy_above_the_free_gas's_eV": 0.04, "gas's_wavenumbers_per_cm": [150, 160, 160, 240, 2060], "gas's_bonds_Å": [1.147], "nearest_contacts_Å": "C···As 2.84, C···Se 2.86, O···As 3.12, O···As 3.16, O···As 3.25, O···Se 3.26", "gas's_Bader_charge": -0.14, "from_its_centre_to_the_untouched_film's_nearest_atom_Å": 2.27, "film's_largest_move_Å": "Se 1.07", "film's_strain_energy_eV": 0.43, "film's_bonds_changed": "none", "gas's_atoms_from_its_centre_Å": "O 0.31 -0.35 0.14; C -0.42 0.47 -0.19", "film's_atoms_within_4_Å_of_that_centre": "As 1.21 1.34 -2.36; Se -2.74 -1.12 0.31; As 0.75 1.11 2.87; Se 0.36 -2.13 -2.59; As 3.30 0.50 0.74; As 2.00 -2.90 -0.96; Se -3.29 -0.43 -1.82; Se 2.95 2.22 -0.93; As 0.12 -2.30 3.23"}}, "barrier_to_diffusion_eV": {"r²SCAN+rVV10": 0.93, "rev-vdW-DF2": 0.76, "PBE0-D3(BJ)": 0.91, "r²SCAN": 0.95}, "the_step_across_that_top_in_r²SCAN+rVV10": {"gas's_move_Å": 3.3, "film's_largest_move_Å": 0.8, "smallest_ring_found_that_the_gas_passes_through": "our search found none, but can miss a large one", "top_above_the_minima_on_its_two_sides,_at_the_relaxations'_settings_eV": [0.16, 0.05]}}, "cell 5": {"search": "The potential tried 72 windows and relaxed 77 hops among 118 sites, in 49,301 force calls. The path repeats after 20.3 Å. DFT was run at 1 of its 9 tops, and at 6 of rival paths.", "highest_top": {"energy_above_the_free_gas_eV": {"r²SCAN+rVV10": 0.53, "rev-vdW-DF2": 0.42, "PBE0-D3(BJ)": 0.31, "r²SCAN": 0.79}, "r²SCAN+rVV10": {"it_is": "a converged saddle", "zero-point_energy_above_the_free_gas's_eV": 0.03, "gas's_wavenumbers_per_cm": [80, 100, 140, 180, 2140], "gas's_bonds_Å": [1.14], "nearest_contacts_Å": "C···Se 3.07, O···As 3.11, O···Se 3.25, O···Se 3.29, C···Se 3.66, C···Se 3.72", "gas's_Bader_charge": -0.08, "from_its_centre_to_the_untouched_film's_nearest_atom_Å": 2.17, "film's_largest_move_Å": "Se 2.27", "film's_strain_energy_eV": 0.54, "film's_bonds_changed": "none", "gas's_atoms_from_its_centre_Å": "O 0.37 0.09 0.30; C -0.50 -0.12 -0.40", "film's_atoms_within_4_Å_of_that_centre": "Se -2.17 -0.05 2.18; As 2.41 -2.07 -0.62; Se 2.03 0.83 -2.40; Se -0.89 3.10 0.76; Se -0.77 2.65 -2.87"}}, "barrier_to_diffusion_eV": {"r²SCAN+rVV10": 0.75, "rev-vdW-DF2": 0.64, "PBE0-D3(BJ)": 0.58, "r²SCAN": 0.78}, "the_step_across_that_top_in_r²SCAN+rVV10": {"gas's_move_Å": 5.1, "film's_largest_move_Å": 0.5, "smallest_ring_found_that_the_gas_passes_through": "our search found none, but can miss a large one", "top_above_the_minima_on_its_two_sides,_at_the_relaxations'_settings_eV": [0.32, 0.35]}}}, "notes_on_the_results": {"doubts": ["The search in cell 1 stopped at its limit, so a lower path is more likely to have been missed there.", "In cell 2, r²SCAN+rVV10 confirmed no saddle at 1 of the path's tops, and slid well aside and below the proposal there, so the value may be too low.", "The search in cell 2 stopped at its limit, so a lower path is more likely to have been missed there.", "The search in cell 3 stopped at its limit, so a lower path is more likely to have been missed there.", "In cell 4, r²SCAN+rVV10 confirmed no saddle at 2 of the path's tops, and slid well aside and below the proposal there, so the value may be too low.", "The search in cell 4 stopped at its limit, so a lower path is more likely to have been missed there."]}, "run_times": ["r²SCAN+rVV10 relaxation and vibrations of the free gas, in VASP (2 atoms): 667 s on 16 vCPUs (AMD EPYC).", "single points in r²SCAN+rVV10, then rev-vdW-DF2, then r²SCAN, then PBE0-D3(BJ), in VASP, 16 runs (2 to 107 atoms): 187 to 9,540 s each on 16 vCPUs (AMD EPYC, Intel Xeon).", "r²SCAN+rVV10 relaxation of the film alone, in VASP, 14 runs (105 atoms): 511 to 2,367 s each on 16 vCPUs (AMD EPYC, Intel Xeon).", "the search for sites and paths with the learned potential PET-MAD-S 1.6, 5 runs (107 atoms): 4,730 to 7,847 s each on 16 vCPUs (AMD EPYC, Intel Xeon).", "r²SCAN+rVV10 relaxation of the gas at a site, in VASP, 20 runs (107 atoms): 535 to 2,951 s each on 16 vCPUs (AMD EPYC, Intel Xeon).", "r²SCAN+rVV10 search for the saddle at a top, in VASP, 53 runs (107 atoms): 1,100 to 14,540 s each on 16 vCPUs (AMD EPYC, Intel Xeon).", "r²SCAN+rVV10 relaxations from both sides of the highest top, in VASP, 5 runs (107 atoms): 2,624 to 5,966 s each on 16 vCPUs (AMD EPYC, Intel Xeon).", "single points in r²SCAN+rVV10, in VASP, 10 runs (105 atoms): 679 to 1,731 s each on 16 vCPUs (AMD EPYC, Intel Xeon).", "r²SCAN+rVV10 vibrations of the gas in the held film, in VASP, 10 runs (107 atoms): 1,338 to 2,186 s each on 16 vCPUs (AMD EPYC, Intel Xeon)."]}